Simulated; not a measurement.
{"formula": "MnRuIrSn", "space_group": "F-43m", "property": "plasma frequency and Fermi velocity", "method": {"name": "r²SCAN", "program": "The DFT code and BoltzTraP2 26.3.1", "known_error": "In our tests on 28 metals, its plasma frequencies missed the measured ones by 13% in the median and were mostly too high, most of all in the magnets Fe and FeSn, at 1.7 and 2.6 times the measured."}, "notes": ["BoltzTraP2 interpolated the bands from 169 irreducible k-points. The sums over the Fermi surface are at 300 K, without spin–orbit coupling, averaged over magnetic domains. The plasma frequency is Drude's, unscreened. All electrons are taken to have one mean free path λ, which isn't calculated. Correlations that make electrons heavier are left out.", "These are the figures of the magnetic order that is given, and can change much with that order.", "The remaining notes are on the crystal's structure and ground state.", "r²SCAN can give a metal moments that are too large, or that the real one lacks, and can choose the wrong order."], "caution": "The crystal's structure or ground state is in some doubt; see the notes after the results.", "structure": {"cell": {"a": 6.249}, "sites": [["Mn", "4a", 0, 0, 0], ["Ru", "4c", 0.25, 0.25, 0.25], ["Ir", "4d", 0.75, 0.75, 0.75], ["Sn", "4b", 0.5, 0.5, 0.5]], "relaxed_in": "r²SCAN", "starting_structure": "a calculated one from the Alexandria database"}, "values": {"plasma_frequency_eV": 4.1, "rms_fermi_velocity_1e5_m_per_s": 4.5, "resistivity_times_mean_free_path_1e-16_ohm_m2": 14.2}, "ground_state": {"method": "r²SCAN", "program": "dft", "energy_above_hull_meV_per_atom": 14, "magnetic_order": "antiferromagnetic"}, "notes_on_the_results": {"notes": ["On their own k-mesh, these sums have 0.48 states per eV and atom at the Fermi level.", "The remaining notes are on the crystal's structure and ground state.", "In its magnetic order, a distortion shifts atoms by up to 0.01 Å, which is averaged out in the structure that is given."]}, "run_times": {"this_property": ["r²SCAN single point with band energies, 3 runs (8 atoms, 1,728 k-points, spin-polarised): from 45 s (bands at 88 k-points) to 61 s (bands at 320 k-points) on 16 vCPUs (Intel Xeon), summing to 2.7 min.", "BoltzTraP2, band interpolation and Boltzmann transport, 2 runs (8 atoms, 8 bands): 6 s (169 irreducible k-points) and 7 s (88 irreducible k-points) on 4 vCPUs (AMD EPYC).", "Together these used 45 vCPU-minutes."]}}